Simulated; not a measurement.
{"formula": "TiPd8In2", "space_group": "C2/m", "property": "orbital make-up of the electronic states", "method": {"name": "r²SCAN, with Löwdin's projections of the states", "program": "our DFT code", "known_error": "In our tests on 61 crystals, our DFT code and VASP agreed within 0.05 eV on a centre and 1 point on a share nine times in ten, but another choice of orbitals often changes a share by 10 to 60% of itself, and typically moves a centre by 0.1 eV, or by 0.3 for an early metal's d and 0.7 for a metal's p."}, "notes": ["Our DFT code projects the states on free atoms' orbitals, made orthogonal by Löwdin's method, and our own script averages over energy, so counts and shares are approximate.", "A shell's centre is the mean energy of the middle 80% of its filled states, over all its element's atoms, and its marks are the means around their 10% and 90% points. Its count includes its share of the bonds, so a formally empty shell has one too.", "Energies are from the Fermi level, and states are counted down to −12 eV, or −17 for Ti 3d, In 5s and In 5p. A shell may have gaps between its marks, so its centre is a mean and needn't be a level. Weight in a distant band can pull a mark far out, and the centre too.", "Densities of states are of both spins, and are converged to about 5%, except beside narrow peaks and in dips. Those at the Fermi level are averaged over about 0.1 eV, so beside a steep edge they take in its tail.", "The rest of the states lies in shells that aren't named, such as most elements' outer s, or in no orbital, as between the atoms. Most metals' empty p shells aren't projected on, so their neighbours' counts and shares take in part of that weight.", "These states are calculated without spin–orbit coupling, which would split In 5p."], "structure": {"cell": {"a": 14.121, "b": 4.066, "c": 6.336, "beta": 107.51}, "sites": [["Ti", "2a", 0, 0, 0], ["Pd", "4i", 0.0928, 0, 0.4435], ["Pd", "4i", 0.1748, 0, 0.9137], ["Pd", "4i", 0.3642, 0, 0.8234], ["Pd", "4i", 0.4613, 0, 0.2716], ["In", "4i", 0.2813, 0, 0.3462]], "relaxed_in": "r²SCAN", "starting_structure": "a calculated one from the Alexandria database"}, "values": {"filled_shells": {"Ti 3d": {"electrons_per_atom": 2.6, "centre_eV": -2.5, "lower_mark_eV": -4.7, "upper_mark_eV": -0.2}, "Pd 4d": {"electrons_per_atom": 9.3, "centre_eV": -2.91, "lower_mark_eV": -4.7, "upper_mark_eV": -1.1}, "In 5s": {"electrons_per_atom": 1.1, "centre_eV": -6.38, "lower_mark_eV": -8.6, "upper_mark_eV": -1.7}, "In 5p": {"electrons_per_atom": 2.0, "centre_eV": -3.69, "lower_mark_eV": -6.6, "upper_mark_eV": -0.7}}, "states_at_the_fermi_level_per_eV_per_atom": 0.5, "mean_states_per_eV_per_atom_in_ranges_from_the_fermi_level": {"−1.5 to 0 eV": 0.91, "−0.3 to 0 eV": 0.54, "0 to 0.3 eV": 0.55, "0 to 1.5 eV": 0.57}, "shares_at_the_fermi_level_percent": {"Pd 4d": 42, "Ti 3d": 23, "In 5p": 13, "In 5s": 4, "the rest": 18}, "states_at_the_fermi_level_per_eV_per_atom_of_its_element": {"Ti 3d": 1.28, "Pd 4d": 0.28, "In 5s": 0.1, "In 5p": 0.36}}, "ground_state": {"method": "r²SCAN", "program": "our DFT code", "energy_above_hull_meV_per_atom": 83, "magnetic_order": "none"}, "notes_on_the_results": {"notes": ["Within 1.5 eV of the Fermi level the density of states, per eV and atom and averaged over about 0.1 eV, is highest (1.52) at the lower end of that range. Within 1.5 eV of the Fermi level it is lowest (0.39) at +0.80 eV."]}, "run_times": {"this_property": ["Our DFT code, r²SCAN single point with density of states (11 atoms, 486 k-points, 3,179-point k-mesh for the density of states): 3.0 min on 16 vCPUs (Intel Xeon)."]}}